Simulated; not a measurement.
{"formula": "K2Nd(NO3)5·2H2O", "space_group": "Fdd2", "property": "elastic stiffness", "method": {"name": "r²SCAN, from the stresses under strains of about 1% with the atoms relaxed, at 0 K", "program": "our DFT code", "known_error": "In our tests of r²SCAN on semiconductors and insulators without moments, the bulk modulus was typically 6% from the measured one (167 crystals), and the shear modulus 4%, mostly too high (57)."}, "notes": ["The constants are the independent ones, in Voigt's notation, with x along a and y in the plane of a and b.", "The first three moduli are a polycrystal's, as Hill's means of Reuss's and Voigt's bounds, and they give the sound speeds and the Debye temperature. The hydrostatic bulk modulus is a single crystal's, in the limit of zero pressure. The minimum conductivity is Cahill's estimate of what vibrations alone would carry in the same solid fully disordered, at high temperature, and isn't the crystal's.", "An elastically stable crystal can still have unstable vibrations.", "With 4f held in the core, any softening from those electrons' order or their response to a strain is left out. In our tests on 19 such crystals of trivalent lanthanides, eight of them elements, the bulk modulus was typically 4% from the measured one.", "The remaining notes are on the crystal's structure and ground state.", "Nd is calculated as trivalent, with its 4f electrons held in the core, so their moment and levels are left out. Its PAW file is pslibrary's, regenerated with an added f projector that was set by agreement with VASP.", "The gap in r²SCAN is usually too narrow, but the 4f levels that are left out, above all Pr's and Tb's, can really lie inside a wide gap, and make the real one narrower still."], "structure": {"cell": {"a": 11.202, "b": 21.241, "c": 12.25}, "sites": [["K", "16b", 0.057, 0.1019, 0], ["Nd", "8a", 0, 0, 0.5156], ["N", "8a", 0, 0, 0.7678], ["N", "16b", 0.0106, 0.24, 0.3253], ["N", "16b", 0.0571, 0.0742, 0.3084], ["H", "16b", 0.0364, 0.3543, 0.9734], ["H", "16b", 0.0651, 0.141, 0.5558], ["O", "8a", 0, 0, 0.8685], ["O", "16b", 0.012, 0.3777, 0.0379], ["O", "16b", 0.0294, 0.2114, 0.7775], ["O", "16b", 0.0437, 0.4549, 0.2141], ["O", "16b", 0.0487, 0.4394, 0.8373], ["O", "16b", 0.0667, 0.2999, 0.8566], ["O", "16b", 0.0772, 0.1019, 0.2222], ["O", "16b", 0.1172, 0.232, 0.3407], ["O", "16b", 0.1101, 0.3085, 0.6219]], "relaxed_in": "r²SCAN", "starting_structure": "a calculated one from the Materials Project"}, "values": {"bulk_modulus_GPa": 23.0, "shear_modulus_GPa": 10.0, "young_modulus_GPa": 26.1, "poisson_ratio": 0.31, "elastically_stable": true, "elastic_constants_GPa": {"C11": 39.6, "C12": 17.7, "C13": 12.2, "C22": 39.4, "C23": 16.9, "C33": 35.6, "C44": 9.6, "C55": 6.8, "C66": 12.2}, "density_g_per_cm3": 2.59, "hydrostatic_bulk_modulus_GPa": 22.9, "bulk_modulus_bounds_GPa": [22.9, 23.1], "shear_modulus_bounds_GPa": [9.7, 10.2], "universal_anisotropy_index": 0.28, "bulk_over_shear_modulus": 2.31, "young_moduli_along_x_y_z_GPa": [30.9, 27.4, 27.7], "linear_compressibilities_along_x_y_z_per_TPa": [14.8, 11.1, 17.7], "longitudinal_sound_speed_km_per_s": 3.74, "transverse_sound_speed_km_per_s": 1.96, "mean_sound_speed_km_per_s": 2.19, "debye_temperature_K": 281, "minimum_lattice_thermal_conductivity_W_per_m_K": 0.79}, "ground_state": {"method": "r²SCAN", "program": "our DFT code", "energy_above_hull_meV_per_atom": 0, "magnetic_order_without_4f_moments": "none"}, "run_times": {"this_property": ["Our DFT code, r²SCAN relaxation in a fixed cell for the elastic constants, 7 runs (58 atoms, 32 k-points): from 42 s (4 steps) to 2.4 min (7 steps) on 16 vCPUs, summing to 11 min."]}}